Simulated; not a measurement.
{"formula": "Rb2MgF4", "space_group": "I4/mmm", "property": "spin–orbit splittings at the band edges", "method": {"name": "r²SCAN with spin–orbit coupling", "program": "dft", "known_error": "In our tests on 11 semiconductors with no atom heavier than tellurium, r²SCAN's split-off energies were typically 5% under the measured ones (in Carrier and Wei, arXiv:cond-mat/0403409), while its gaps are usually too narrow, and its spin splittings have had only one test against measurement (Sakano et al., arXiv:1205.3005)."}, "notes": ["The bands, and so the gap, were made self-consistent with spin–orbit coupling, with no atom moved.", "The crystal has an inversion, which with time reversal keeps every level twofold, so no band's spins are split.", "Coordinates of k are in the reciprocal axes of the conventional cell.", "The remaining notes are on the crystal's structure and ground state.", "The gap of a halide in r²SCAN is typically 25 to 35% too narrow, by our tests."], "values": {"r²SCAN_gap_without_the_coupling_eV": 7.31, "r²SCAN_gap_with_the_coupling_eV": 7.3, "valence_top_at": "zone-boundary point k = (0.5, 0.5, 0)", "conduction_bottom_at": "Γ", "valence_spin_splitting_meV": 0, "valence_spin_splitting_coefficient_α_eV_Å": 0, "conduction_spin_splitting_meV": 0, "conduction_spin_splitting_coefficient_α_eV_Å": 0}, "structure": {"cell": {"a": 4.052, "c": 13.791}, "sites": [["Rb", "4e", 0, 0, 0.3513], ["Mg", "2a", 0, 0, 0], ["F", "4c", 0, 0.5, 0], ["F", "4e", 0, 0, 0.1446]], "relaxed_in": "r²SCAN", "starting_structure": "a calculated one from the Materials Project"}, "ground_state": {"method": "r²SCAN", "program": "dft", "energy_above_hull_meV_per_atom": 0, "magnetic_order": "none"}, "notes_on_the_results": {"notes": ["Without the coupling, neither edge is a threefold level that lies clear of the other bands, so no split-off energy is given."]}, "run_times": {"this_property": ["r²SCAN+SOC single point with band energies (7 atoms, 72 k-points, with a search for the band edges over many further k-points): 5 s on 16 vCPUs (AMD EPYC)."]}}